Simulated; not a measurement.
{"formula": "Na3LiU2Te6", "space_group": "C2/m", "property": "band gap", "method": {"name": "HSE06, without phonons or spin–orbit coupling", "program": "dft", "known_error": "We have no test on such magnets, and in our tests on four magnetic dioxides of actinides HSE06 missed the measured gap by 0.3 eV on average."}, "notes": ["Whether the gap is direct is judged in the zone of the magnetic cell, which is twice as large as the crystal's primitive cell and folds its bands.", "Spin–orbit coupling, which is left out, splits a partly filled f shell, and may change this gap markedly.", "The remaining notes are on the crystal's structure and ground state.", "A partly filled 5f shell has several states in r²SCAN, and a calculation can end in one that is up to 0.1 eV per atom above the lowest, with another gap and another ranking of the magnetic orders.", "The ground state's moments on uranium are the spins alone, without the orbital moments that spin–orbit coupling brings. The real moments on uranium, and their order, may be quite different, or they may vanish.", "r²SCAN+rVV10 can choose the wrong magnetic order, or give one to a crystal that really has none."], "caution": "The crystal's structure or ground state is in some doubt; see the notes after the results.", "values": {"band_gap_eV": 1.56, "gap_type": "direct", "least_direct_gap_eV": 1.56, "band_gap_with_spin_orbit_eV": null}, "structure": {"cell": {"a": 7.616, "b": 13.259, "c": 7.798, "beta": 109.08}, "sites": [["Na", "2a", 0, 0, 0], ["Na", "4g", 0, 0.3342, 0], ["Li", "2d", 0, 0.5, 0.5], ["U", "4h", 0, 0.1668, 0.5], ["Te", "4i", 0.2399, 0, 0.7363], ["Te", "8j", 0.2468, 0.3314, 0.7325]], "relaxed_in": "r²SCAN+rVV10", "starting_structure": "a calculated one from the Alexandria database"}, "ground_state": {"method": "r²SCAN+rVV10", "program": "dft", "energy_above_hull_meV_per_atom": 11, "band_gap_eV": 0.35, "band_gap_with_spin_orbit_eV": 0.31, "magnetic_order": "antiferromagnetic"}, "notes_on_the_results": {"notes": ["HSE06 with spin–orbit coupling isn't set up here for magnets. The change that the coupling makes in r²SCAN+rVV10 would leave a gap of 1.52 eV, but what it does to this partly filled shell there needn't hold in HSE06.", "The remaining notes are on the crystal's structure and ground state.", "The ground state's band edges weren't searched for again with spin–orbit coupling, so its gap with that may be too wide."]}, "run_times": {"this_property": ["HSE06 single point with band energies (24 atoms, 12 k-points, bands at 7 k-points, spin-polarised): 50 min on 32 vCPUs (Intel Xeon).", "PBEsol+U single point, 8 runs (24 atoms, 4 k-points, spin-polarised): 54 s to 8.0 min each on 4 vCPUs (Intel Xeon), summing to 37 min.", "PBEsol+U search for the lowest filling of the orbitals (24 atoms, 4 k-points, spin-polarised, light settings): 82 s on 4 vCPUs (Intel Xeon).", "HSE06 single point with band energies, with its SCF unconverged, 2 runs (24 atoms, 12 k-points, bands at 7 k-points, spin-polarised): 9.1 to 11 min each on 32 vCPUs (Intel Xeon).", "Together these used 40 vCPU-hours."]}}